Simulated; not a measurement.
{"formula": "Pb5Ti5O14", "space_group": "P1", "property": "self-trapping of a carrier as a small polaron", "of": {"carrier": "hole"}, "method": {"name": "r²SCAN supercell at one k-point, searched from several distortions in PBEsol, with the carrier's self-interaction avoided by taking its energy from an orbital of the distorted, neutral cell and its forces from a run with a twentieth of it, and corrected for the cell's size", "program": "VASP 6.6.1, with our DFT code for the permittivities, and pydefect 0.10.1 for the correction", "known_error": "In 34 cases in oxides and halides, of which only three were free holes, it agreed with measurement on whether a carrier traps itself."}, "notes": ["The values leave out spin–orbit coupling."], "caution": "Some of these results are doubtful; see the notes after them.", "structure": {"cell": {"a": 6.003, "b": 7.093, "c": 8.505, "alpha": 77.42, "beta": 72.6, "gamma": 82.58}, "sites": [["Pb", "1a", 0, 0, 0], ["Pb", "1a", 0.1799, 0.8269, 0.6375], ["Pb", "1a", 0.4112, 0.6271, 0.2199], ["Pb", "1a", 0.6113, 0.429, 0.8156], ["Pb", "1a", 0.8039, 0.2216, 0.4088], ["Ti", "1a", 0.0509, 0.5223, 0.0145], ["Ti", "1a", 0.226, 0.3504, 0.602], ["Ti", "1a", 0.4351, 0.1352, 0.2098], ["Ti", "1a", 0.6155, 0.9598, 0.7982], ["Ti", "1a", 0.8335, 0.7419, 0.4054], ["O", "1a", -0.0089, 0.2037, 0.6751], ["O", "1a", -0.0026, 0.6831, 0.1817], ["O", "1a", 0.0916, 0.5857, 0.4852], ["O", "1a", 0.1903, 0.4918, 0.7851], ["O", "1a", 0.2039, 0.9879, 0.285], ["O", "1a", 0.3009, 0.3761, 0.0868], ["O", "1a", 0.3989, 0.2881, 0.3832], ["O", "1a", 0.4219, 0.7766, 0.8882], ["O", "1a", 0.4803, 0.1863, 0.6861], ["O", "1a", 0.6016, 0.0802, 0.9836], ["O", "1a", 0.6103, 0.5847, 0.4809], ["O", "1a", 0.6917, 0.9776, 0.2868], ["O", "1a", 0.7962, 0.8851, 0.5879], ["O", "1a", 0.7973, 0.3976, 0.0805]], "relaxed_in": "r²SCAN", "starting_structure": "a calculated one from the Alexandria database"}, "values": {"trapping_energy_eV": null}, "ground_state": {"method": "r²SCAN", "program": "our DFT code", "energy_above_hull_meV_per_atom": 104, "magnetic_order": "none"}, "notes_on_the_results": {"notes": ["The supercell has 72 atoms, and its images lie 9.8 Å apart. In that cell, at one mean-value k-point, away from Γ, VASP relaxed three starting distortions with PBEsol. In r²SCAN, at that k-point, the undistorted cell's highest filled orbital is 41% on Ti, 33% on Pb and 26% on O, counting only what lies within spheres about the atoms. The hole's level is the energy of the highest filled orbital of the distorted, neutral cell.", "Self-trapping energy: not settled, since from one starting structure its level reached the other band edge, which a semilocal gap puts too near, and the method can't follow it there.", "The remaining notes are on the crystal's structure and ground state.", "At its size, the gap in r²SCAN is typically 20 to 40% too narrow, by our tests, and can be under half the real one."]}, "run_times": {"this_property": ["Our DFT code, r²SCAN single point (24 atoms, 32 k-points): 29 s on 4 vCPUs (AMD EPYC).", "Our DFT code, r²SCAN single point (24 atoms, 120 k-points): 26 s on 16 vCPUs (AMD EPYC).", "Our DFT code, r²SCAN DFPT Γ-point phonons, permittivity and Born charges with their ground state (24 atoms, 75 k-points, further k-points of its own for the field's response): 4.3 min on 16 vCPUs (AMD EPYC)."]}}